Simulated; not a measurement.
{"fragment": "CH3C(C)C(CH3)CHO", "formula": "C6H7O", "face": "Ru(10-15)", "about": "Part of a network of reactions for the thermal atomic layer deposition of Ru on itself. The slab was cut from the crystal at rev-vdW-DF2's lattice (a = 2.711, c = 4.276 Å), and is 7.2 Å thick, with its lowest 50% of atoms held. It has narrow (0001) terraces, between steps of both close-packed sorts. In rev-vdW-DF2's tests of this slab with Cl, CO and an adatom, a finer k-mesh than the energies' moved an energy of adsorption by up to 0.01 eV (0.6%), a wider cell (where the site was the same) by 0.01 eV (0.6%), and more held layers by 0.13 eV (7.0%), where the percentages are of those energies' mean size.", "method": "Plane-wave PAW DFT. rev-vdW-DF2 made the structures and vibrations, from starts that learned potentials proposed, and r²SCAN+rVV10, optB88-vdW and RPBE are single points on those structures. optB88-vdW is close kin to rev-vdW-DF2, so their agreement shows little, and RPBE has no dispersion, so it binds large fragments too weakly. A star marks what is adsorbed. Each fragment is alone in its cell on a clean face, where a film that grows is crowded and rough. Energies are electronic, with no zero-point energy unless they say so. The slab is Ru80, with its lowest 40 atoms held, in a cell of 1.35 nm² by 25 Å, with a dipole correction. Its k-mesh is 2×2 shifted for structures and 3×3 for energies, which are extrapolated from a Gaussian smearing of 0.2 eV. Each energy had a search for lower electronic states. rev-vdW-DF2's also tested for a magnet, and the other methods have spin only where it found one. Free molecules and solids were relaxed in rev-vdW-DF2 too, in cells and meshes of their own, and each method has one cutoff for them and the slab. Atoms count as bonded within 1.22 times the sum of their covalent radii plus 0.1 Å, and hollows of different stacking aren't told apart. Wavenumbers are with the slab held still, so by the reduced mass the stretch of a bond to one of its atoms is too low, by up to about half where that atom is much the lighter.", "search": "The learned potential PET-MAD relaxed 112 starts, which were made by docking it at random sites. It then tried 96 changes to the lowest. Another learned potential relaxed 144 more starts. DFT relaxed 5 of the proposed structures.", "known_errors": ["Against 9 binding energies of H, O and small molecules on Ru, Rh and Ir, derived from measurements, the mean absolute error was 0.33 eV (29% of the mean size) in rev-vdW-DF2, 0.49 (43%) in r²SCAN+rVV10, 0.33 (29%) in optB88-vdW and 0.29 (25%) in RPBE. In rev-vdW-DF2, all of them were too strong. RPBE's error is mostly that of NH₃ and two alkanes, which it binds too weakly or not at all. In rev-vdW-DF2, 7 differences between them of over 0.2 eV (0.61 on average) were 25% off, and 100% had the right sign. So rev-vdW-DF2 missed our pass mark (0.2 eV and 25%, with differences under 50% off and 85% right in sign). Trends between faces are barely tested. No measured case had a halogen, a precursor or a large ligand, or was on Mo or a compound.", "A random 75 early fragments were searched again, about three times as hard and from another seed. In rev-vdW-DF2 that found a state over 0.1 eV lower (3% of a mean formation energy) in 6 of them, by at most 0.8 eV. The larger ones among them had had about 50 to 65 starts on PET-MAD, where later ones have 112."], "first_starts_that_became_something_else_on_PET-MAD": {"cyclo[C(CH3)C(CH3)CHOC]*": 1, "cyclo[C(CH3)(CHO)C(CH3)C]*": 1, "CH3C(C)C(CH3)CO* + H*": 1}, "formation_energy_eV": {"reaction": "6 CH4(g) + H2O(g) → CH3C(C)C(CH3)CHO* + 9.5 H2(g)", "rev-vdW-DF2": 3.85, "r²SCAN+rVV10": 4.31, "optB88-vdW": 3.96, "RPBE": 6.45, "range": "2.60 eV, 56% of their mean size (0.46 eV without RPBE)", "signs": "agree"}, "in_rev-vdW-DF2": {"bonded": "C to 3 Ru; C to 2 Ru (×2); C to 1 Ru (×2); H to 1 Ru; O to 1 Ru", "bonds_to_the_slab_Å": {"C1–Ru(s)": [2.04, 2.08, 2.08], "C2–Ru(s)": [2.41, 2.5], "C3–Ru(s)": [2.5], "H6–Ru(s)": [1.95], "C7–Ru(s)": [2.15], "C12–Ru(s)": [2.37, 2.52], "O14–Ru(s)": [2.02]}, "own_bonds_Å": {"C1–C2": 1.48, "C2–C3": 1.51, "C3–H6": 1.18, "C2–C7": 1.48, "C7–C8": 1.51, "C7–C12": 1.45, "C12–O14": 1.33}, "bader_charge_e": -1.01, "bader_charges_e": {"C1": -0.5, "C2": -0.1, "C3": -0.04, "C7": -0.11, "C8": 0.03, "C12": 0.53, "O14": -1.02}, "work_function_eV": {"clean": 4.87, "with_it": 4.49}, "d_band_centre_of_the_bonded_atoms_when_clean_eV": -1.43, "largest_move_of_a_slab_atom_Å": 0.14, "wavenumbers_cm-1": "98 117 144 170 191 222 231 270 308 324 374 412 442 477 533 551 601 745 819 907 945 1000 1007 1034 1129 1178 1212 1269 1304 1341 1357 1383 1432 1436 1484 2144 2868 2913 2970 2998 3036 3041", "poses_and_their_eV_above_it_on_the_structures_mesh": [["C to 3 Ru; C to 2 Ru (×2); C to 1 Ru (×2); H to 1 Ru; O to 1 Ru", 0.0], ["C to 3 Ru; C to 1 Ru (×3); O to 1 Ru", 0.05], ["C to 3 Ru; C to 1 Ru (×2); O to 2 Ru", 0.29], ["C to 3 Ru; C to 1 Ru (×2); O to 1 Ru", 0.41]], "structure_Å": "C1 0.00 0.00 0.00; C2 0.90 0.16 1.16; C3 0.83 1.46 1.92; H4 1.07 1.35 2.98; H5 -0.15 1.94 1.78; H6 1.57 2.32 1.60; C7 1.66 -0.95 1.76; C8 2.54 -0.73 2.97; H9 3.23 -1.58 3.08; H10 3.13 0.19 2.90; H11 1.93 -0.69 3.89; C12 1.37 -2.31 1.35; H13 0.37 -2.51 0.93; O14 2.07 -3.37 1.74; Ru(s) 0.40 -1.32 -1.50; Ru(s) 0.09 1.44 -1.49; Ru(s) -1.98 -0.17 -0.62; Ru(s) 2.69 -1.02 -0.12; Ru(s) 2.32 1.67 -0.08; Ru(s) 2.93 -3.70 -0.06"}, "run_times": ["a search for a fragment's poses with the learned potential PET-MAD (94 atoms): 738 s on 16 vCPUs (AMD EPYC).", "relaxations with a learned potential, and not DFT (94 atoms): 32 s on one shared H100.", "rev-vdW-DF2 relaxation of a slab, 6 runs (80 to 94 atoms): 45 to 678 s each on 16 vCPUs (AMD EPYC, Intel Xeon).", "rev-vdW-DF2 single point on a slab, with a search for lower electronic states, 4 runs (80 to 94 atoms): 31 to 659 s each on 16 vCPUs (AMD EPYC).", "r²SCAN+rVV10 single point on a slab, with a search for lower electronic states, 2 runs (80 to 94 atoms): 170 to 340 s each on 16 vCPUs (AMD EPYC).", "optB88-vdW single point on a slab, with a search for lower electronic states, 2 runs (80 to 94 atoms): 45 to 136 s each on 16 vCPUs (AMD EPYC, Intel Xeon).", "RPBE single point on a slab, with a search for lower electronic states, 2 runs (80 to 94 atoms): 39 to 56 s each on 16 vCPUs (AMD EPYC).", "rev-vdW-DF2 force constants of an adsorbate by finite differences in the DFT code, 3 runs (94 atoms): 651 to 985 s each on 16 vCPUs (AMD EPYC, Intel Xeon)."]}